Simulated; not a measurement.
{"formula": "CuMo3S4", "space_group": "P-1", "property": "surface energy and work function", "of": {"face": "(0 0 1)", "termination": "Cu, with S at 0.51 Å beneath it as cut"}, "method": {"name": "r²SCAN on a slab", "program": "dft", "known_error": "In our r²SCAN tests, work functions were 0.2 eV too low on average and up to 0.7 (37 faces of 16 crystals), and five elements' mean surface energies within 21% of measurement; compounds' are untested."}, "notes": ["The surface stress is rough: in our test on one face of a metal, it went from 0.8 to 1.9 N/m with the mesh and the thickness.", "The cut breaks 9.4 Cu–S (2.30 to 2.34 Å), 4.7 Mo–S (2.52 Å), 2.4 Cu–Cu (2.59 Å) and 2.4 Mo–Mo (3.32 Å) bonds per nm², for the two new faces together.", "The slab is bare and stoichiometric. A learned potential (PET-OMat) chose its cut and starting positions, from which r²SCAN relaxed it. A reconstruction may have been missed, and no other thickness was tried."], "caution": "Some of these results are doubtful; see the notes after them.", "structure": {"cell": {"a": 6.455, "b": 6.578, "c": 6.556, "alpha": 97.43, "beta": 96.84, "gamma": 92.54}, "sites": [["Cu", "2i", 0.1586, 0.4062, 0.4399], ["Mo", "2i", 0.2253, 0.0444, 0.9069], ["Mo", "2i", 0.4071, 0.7232, 0.035], ["Mo", "2i", 0.4569, 0.0995, 0.2794], ["S", "2i", 0.1395, 0.885, 0.2141], ["S", "2i", 0.2034, 0.698, 0.6906], ["S", "2i", 0.2716, 0.3779, 0.1192], ["S", "2i", 0.3703, 0.2155, 0.6397]], "relaxed_in": "r²SCAN", "starting_structure": "a calculated one from the Materials Cloud three-dimensional crystals database, as copied in the data set Massive Atomic Diversity", "slab": {"atoms": 32, "thickness_A": 12.9, "surface_cell": {"a": 6.46, "b": 6.58, "gamma": 92.5}}}, "values": {"surface_energy_J_per_m2": 0.59, "work_function_eV": 5.09, "tensile_surface_stress_averaged_over_directions_N_per_m": -1.3, "outer_atoms_move_out_from_slab_middle_A": {"Cu": -0.85}}, "ground_state": {"method": "r²SCAN", "program": "dft", "energy_above_hull_meV_per_atom": 24, "magnetic_order": "none"}, "notes_on_the_results": {"notes": ["Relaxing forms new Cu–S bonds of 2.25 Å in place of severed ones.", "It moves Cu atoms by up to 1.4 Å, so the values are of a face that has rearranged, and may no longer end as it was cut."]}, "run_times": {"this_property": ["The learned potential PET-OMat, first guess at the structure, which DFT may not use (16 atoms): 10 s on 4 vCPUs (AMD EPYC).", "The learned potential PET-OMat, screening and relaxations of candidate slabs, 3 runs (at most 112 atoms): from 56 s (1 face) to 6.7 min (17 faces) on 16 vCPUs (AMD EPYC), summing to 9.5 min.", "r²SCAN relaxation in a fixed cell, 3 runs (32 atoms, 36 k-points, cell with vacuum): from 53 s (7 steps) to 1.8 min (8 steps) on 16 vCPUs (AMD EPYC), summing to 4.0 min.", "r²SCAN single point, 6 runs: from 45 s to 71 s (both of those: 16 atoms, 891 k-points) on 16 vCPUs (AMD EPYC), summing to 5.8 min.", "Together these used 5.1 vCPU-hours.", "These runs were for 3 cuts of its faces together."]}}